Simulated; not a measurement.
{"formula": "MgCdO2", "space_group": "I-42d", "property": "piezoelectric response", "method": {"name": "r²SCAN, from the Berry phases and stresses of strained cells, the Born charges and the vibrations at Γ, at 0 K", "program": "dft", "known_error": "In our tests of r²SCAN on three crystals like wurtzite, d₃₃ was 2 to 20% from the measured one, and a soft crystal's coefficients, or those whose electrons' and atoms' parts largely cancel, can be much further off."}, "notes": ["The coefficients are the independent ones of one domain, in Voigt's notation, with x along a and y in the plane of a and b. e is for a held strain, and d for a free crystal. Both change sign in the inverted crystal.", "The remaining notes are on the crystal's structure and ground state.", "The gap of an oxide of Zn, Cd, In or tetravalent Sn in r²SCAN is often half the real one."], "caution": "The crystal's structure or ground state is in some doubt; see the notes after the results.", "values": {"largest_longitudinal_e_C_per_m2": 0.95, "largest_longitudinal_d_pC_per_N": 8.9, "largest_shear_d_pC_per_N": 17.2, "size_of_hydrostatic_d_pC_per_N": 0.0, "largest_longitudinal_g_mV_m_per_N": 110, "largest_thickness_coupling_k2_percent": 6.5, "largest_shear_thickness_coupling_k2_percent": 15.9, "largest_clamped_film_e31f_C_per_m2": 0.93, "largest_harvesting_figure_GPa": 11.7, "e_C_per_m2": {"e14": 0.8, "e36": 0.87}, "d_pC_per_N": {"d14": 14.6, "d36": 17.2}, "elastic_constants_GPa": {"C11": 142, "C12": 108, "C13": 106, "C33": 124, "C44": 54.3, "C66": 50.4}}, "structure": {"cell": {"a": 4.856, "c": 9.39}, "sites": [["Mg", "4a", 0, 0, 0], ["Cd", "4b", 0, 0, 0.5], ["O", "8d", 0.2089, 0.25, 0.125]], "relaxed_in": "r²SCAN", "starting_structure": "a calculated one from the Alexandria database"}, "ground_state": {"method": "r²SCAN", "program": "dft", "energy_above_hull_meV_per_atom": 111, "magnetic_order": "none"}, "notes_on_the_results": {"notes": ["The longitudinal e is largest in size along (x, y, z) = (0.58, 0.58, 0.58), at +0.95 C/m². Of that, −0.55 comes from the electrons with the atoms held, and +1.50 from the atoms' shifts.", "A plate's most nearly longitudinal thickness vibration has a coupling k² of up to 6.5%, with the plate's normal along (x, y, z) = (0.58, 0.58, 0.57). Along it, the static permittivity with the cell held is 7.7, and the stiffness against stretching is 187 GPa. A shear thickness vibration's k² is up to 15.9%, with the normal along (x, y, z) = (0.73, 0.00, 0.69). Its motion is along (x, y, z) = (0.00, 1.00, 0.00), with an e of 0.83 C/m² in size and a stiffness at zero field of 52.3 GPa. The static permittivity along that normal is 7.9.", "In a film that its substrate holds in the plane, the transverse coefficient e₃₁,f, which is the charge on its faces for a stretch in the plane, is up to 0.93 C/m² in size, with the film's normal along (x, y, z) = (0.58, 0.58, 0.57). With that normal, e₃₁,f is −0.93 C/m² for a stretch along (x, y, z) = (0.71, −0.71, 0.00), against −0.84 for one across that. Of the −0.93, +0.54 comes from the electrons with the atoms held, and −1.47 from the atoms' shifts. The harvesting figure e₃₁,f²/ε is up to 11.7 GPa, with the normal along (x, y, z) = (0.58, 0.58, 0.56), where e₃₁,f is 0.92 C/m² in size and the film's relative permittivity is 8.3.", "In size, the largest longitudinal d is 8.9 pC/N, along (x, y, z) = (0.58, 0.58, 0.58). The largest voltage coefficient g of a plate with electrodes on its faces, which is d over the free crystal's permittivity, both along its normal, is 110 mV m/N, along (x, y, z) = (0.59, 0.59, 0.56). The largest shear coefficient of any cut is 17.2 pC/N in size, with the field along c, and the shear in the plane normal to the field. The crystal isn't polar, so an equal pressure on all sides gives no polarisation.", "The remaining notes are on the crystal's structure and ground state.", "Another structure of this formula, one from OQMD in space group R-3m, lies 53 meV per atom below the crystal."]}, "run_times": {"this_property": ["r²SCAN DFPT Γ-point phonons, permittivity and Born charges with their ground state (8 atoms, 128 k-points, further k-points of its own for the field's response): 21 s on 16 vCPUs (Intel Xeon).", "r²SCAN single point with Berry-phase polarisation, 5 runs (8 atoms, 7×7×7 k-mesh): 12 to 23 s each on 4 vCPUs (Intel Xeon), summing to 94 s.", "Together these used 12 vCPU-minutes."]}}